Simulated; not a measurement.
{"formula": "Ni15Al4Sn", "space_group": "P4/mmm", "property": "Bader charges", "method": {"name": "r²SCAN, with Bader's analysis of the density", "program": "our DFT code", "known_error": "In our tests on over 100 crystals, our DFT code's and VASP's mean charges of an element differed by 0.01 e in the median, and by about 0.3 e at most, in perchlorates, where our DFT code's match a calculation with all the electrons."}, "notes": ["Sites are numbered by element in the order of the structure's list, and are given only where an element's atoms differ by 0.05 e or more.", "A Bader charge is not an oxidation state: in a salt it's usually smaller, and in an alloy it also counts how the atoms share the space.", "Our own script averages the atoms' charges, and gives any maximum of the density on a bond between two like atoms of a non-metal or metalloid to those atoms.", "Electrons between the atoms, as in an electride, count as an atom's unless the density has a maximum there.", "The values leave out spin–orbit coupling."], "caution": "The crystal's structure or ground state is in some doubt; see the notes after the results.", "values": {"mean_charges_e": {"Ni": -0.58, "Al": 2.03, "Sn": 0.6}, "charges_of_unlike_sites_e": {"Ni1": -0.27, "Ni2": -0.71, "Ni3": -0.59, "Ni4": -0.62, "Ni5": -0.45, "Ni6": -0.71}, "mean_basin_volumes_Å3": {"Ni": 12.7, "Al": 5.1, "Sn": 14.3}}, "structure": {"cell": {"a": 3.569, "c": 17.721}, "sites": [["Ni", "1a", 0, 0, 0], ["Ni", "2e", 0, 0.5, 0.5], ["Ni", "2g", 0, 0, 0.2056], ["Ni", "2g", 0, 0, 0.402], ["Ni", "4i", 0, 0.5, 0.1085], ["Ni", "4i", 0, 0.5, 0.304], ["Al", "2h", 0.5, 0.5, 0.2062], ["Al", "2h", 0.5, 0.5, 0.4021], ["Sn", "1c", 0.5, 0.5, 0]], "relaxed_in": "r²SCAN", "starting_structure": "a calculated one from the Materials Project"}, "ground_state": {"method": "r²SCAN", "program": "our DFT code", "energy_above_hull_meV_per_atom": 8, "magnetic_order": "ferromagnetic", "kind_of_order_is_decided_in_this_method": false}, "notes_on_the_results": {"notes": ["The remaining notes are on the crystal's structure and ground state.", "The magnetic order is undecided, since the lowest states are too close to rank with confidence. DFT often gives a metal weak moments that the real one lacks, so this one's may not be real."]}, "run_times": {"this_property": ["Our DFT code, r²SCAN single point with Bader charges (20 atoms, 968 k-points, spin-polarised): 3.5 min on 16 vCPUs (Intel Xeon)."]}}